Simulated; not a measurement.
{"material": "amorphous Nb₂O₅", "defect": "Si in place of Nb", "method": "These results are calculated by density functional theory, in the hybrid HSE06 unless a key names another functional. The film is modelled by 6 periodic cells, with no surface, which were chosen from 8 for a low energy and a wide gap. First the learned potential PET-MAD-S 1.6 quenched them from the melt at about 60 K/ps, with springs to keep hot anions from pairing. r²SCAN then aged each by keeping whichever of over 100 local disturbances lowered it, and r²SCAN+rVV10 relaxed it to zero stress. Plain r²SCAN then relaxed its atoms once more. Each site is a random Nb atom of a cell. The film only relaxes about the defect, and isn't melted or annealed with it, so an impurity that was there during growth may be bonded otherwise. Our plane-wave PAW DFT code relaxed each charge at fixed volume and spin, first in r²SCAN (500 eV) from distorted starts and from the neighbouring charges' structures, and then in HSE06 (450 eV) from the best of those, at Γ. Spin–orbit coupling and zero-point motion are left out. Charged cells have Kumagai and Oba's correction, and vertical levels that of Gake et al., both in our own code, with the film's dielectric constants from perturbation theory in r²SCAN, at Γ in one to three of its cells.", "known_error": "In our tests, mostly on vacancies, H and main-group guests in oxides and nitrides, a site's thermodynamic level in HSE06 moved by 0.05 eV in VASP at the same structures (root mean square), by 0.2 in a cell four times as large, and by 0.2 with 60% more starts, which moved a mean of six sites by 0.1. Most hardly moved, and a few by 1 eV or more. Those starts moved HSE06's vertical levels by 0.4 eV, and formation energies in both HSE06 and r²SCAN by 0.2, apart from two sites in Si₃N₄. Where we compared them, HSE06's gaps of such cells lay from about 1.5 eV under measured ones (SiO₂ and AlN) to about 1 over (Nb₂O₅), so whether a level near an edge is in a real film's gap isn't settled.", "check_against_measurements": "In HSE06, eleven vertical levels in amorphous oxides were 0.9 eV from measured absorption, photoemission and detrapping energies (root mean square), which misses our bar of 0.6, though an absorption also has the attraction that these leave out. The error in a change was 1.2 eV, against 2.1 for predicting none. HSE06's thermodynamic levels in two silicate glasses failed against redox potentials in melts: under 80% of pairs were in order, and changes were worse than predicting none. A melt compensates each charge and these cells don't, and the errors follow the defect's charge, by about 1 eV for each unit.", "warnings": ["Some of these results are doubtful; see the notes after them."], "definitions": "A level is the Fermi level at which two relaxed charges are equal in energy, whatever barrier lies between them. A vertical level keeps the atoms of its first charge, and has no attraction between electron and hole. Each method's edges are its own highest filled and lowest empty levels of the same cell with nothing added. They can be tail states, and they and the film's own traps can lie on the miscoordinated atoms that a fast quench leaves. U is the level at which a charge gains an electron less that at which it loses one. It is given only at sites where every carrier is on or beside the defect, and the spin on the Si changes in both steps with no bond between anions made or broken, so its mean needn't be the difference of the mean levels. A carrier counts as spread if under about half of it lies in a sphere of 15 atoms' volume. So small a cell can't hold a shallow, hydrogen-like state. A state with no unpaired electron is spin-restricted. Each method has its own state of each charge, which is the lowest that it found, except that one with a spread carrier has to be 0.7 eV lower to count, and one with a carrier trapped elsewhere 0.5 eV. Charges that weren't tried can be lower, as the film itself can trap further carriers. A bond is any contact within 0.45 Å of the covalent radii's sum that no third atom bridges at over 80°. Formation energies have the Fermi level at the method's own valence edge, and exchange atoms with Si and bcc Nb. They leave out what the glass itself gained, where undoing the defect shows a gain. If the Si held all the change, its formal valence would be the charge plus 5. An atom's spin or share is that in its Voronoi cell.", "charges_tried": ["0", "−1", "−2", "−3"], "site": "1 of 6", "place_angstrom": [3.36, 6.82, 8.75], "bonds_of_the_Nb_that_was_there_in_r2scan": "O at 1.91, O at 1.96, O at 1.98, O at 2.03, O at 2.10, O at 2.18, O at 2.31 Å", "the_host_cells_atoms_by_number_of_bonds_in_r2scan": {"Nb": {"5": 5, "6": 20, "7": 5}, "O": {"2": 46, "3": 28, "4": 1}}, "structure_before_relaxing_made_from_the_r2scan_host": {"lattice_angstrom": [[11.512, -0.015, 0.574], [-0.01, 10.748, 0.64], [0.573, 0.649, 11.351]], "positions_angstrom": {"Nb1": [6.66, 9.51, 2.52], "Nb2": [5.42, 9.87, 7.7], "Nb3": [1.35, 2.4, 8.86], "Nb4": [9.35, 10.82, 0.12], "Nb5": [4.85, 7.41, 5.69], "Nb6": [8.28, 1.23, 5.79], "Nb7": [1.37, 9.52, 9.82], "Nb8": [2.93, 7.28, 12.13], "Nb9": [1.31, 6.14, 6.34], "Nb10": [6.07, 6.37, 10.17], "Nb11": [9.18, 4.32, 4.48], "Nb12": [0.21, 3.39, 5.44], "Nb13": [8.45, 7.42, 4.72], "Nb14": [11.64, 7.8, 3.93], "Nb15": [4.45, 2.54, 7.27], "Nb16": [4.84, 9.69, 11.32], "Nb17": [7.38, 2.85, 9.11], "Nb18": [4.88, 6.33, 2.7], "Nb19": [8.22, 8.67, 9.58], "Nb20": [0.41, 5.66, 10.1], "Nb21": [8.89, 1.68, 2.22], "Nb22": [4.58, 11.41, 5.07], "Nb23": [0.83, 11.32, 3.8], "Nb24": [3.16, 1.67, 0.41], "Nb25": [9.33, 5.88, 8.01], "Nb26": [10.09, 7.29, 0.98], "Nb27": [10.92, 9.35, 7.28], "Nb28": [5.66, 3.29, 1.01], "Nb29": [5.6, 3.68, 4.57], "O30": [0.55, 2.57, 7.08], "O31": [9.12, 7.92, 11.44], "O32": [4.17, 7.73, 4.01], "O33": [11.04, 6.0, 12.29], "O34": [8.21, 5.82, 3.73], "O35": [5.47, 10.42, 3.51], "O36": [7.19, 9.56, 8.24], "O37": [9.99, 12.15, 1.37], "O38": [10.49, 0.82, -1.7], "O39": [3.96, 7.71, 1.37], "O40": [9.75, 2.8, 5.75], "O41": [4.13, 2.53, 5.24], "O42": [11.93, 7.79, 10.79], "O43": [4.77, 5.55, 8.98], "O44": [2.79, 2.76, 10.28], "O45": [1.93, 0.61, 9.08], "O46": [2.37, 6.08, 10.71], "O47": [7.7, 6.59, 9.14], "O48": [9.35, 10.58, 6.9], "O49": [2.84, 3.19, 7.82], "O50": [5.41, 2.15, 3.33], "O51": [1.75, 4.51, 5.46], "O52": [2.94, 11.13, 4.53], "O53": [3.98, 11.17, 11.95], "O54": [4.82, 10.13, 9.47], "O55": [0.87, 9.41, 3.04], "O56": [3.27, 6.6, 6.67], "O57": [9.48, 3.37, 2.92], "O58": [10.19, 8.12, 5.31], "O59": [9.85, 7.58, 2.89], "O60": [4.17, 11.39, 7.31], "O61": [8.54, 4.27, 8.42], "O62": [0.89, 2.18, 4.26], "O63": [4.3, 7.54, 10.4], "O64": [8.35, 1.92, 10.3], "O65": [7.4, 3.32, 4.95], "O66": [10.93, 4.8, 4.67], "O67": [11.14, 9.9, 11.85], "O68": [8.16, 10.55, 1.92], "O69": [0.44, 10.28, 5.51], "O70": [10.45, 5.92, 9.6], "O71": [6.74, 7.34, 5.71], "O72": [7.89, 1.93, 7.56], "O73": [4.99, 5.6, 4.65], "O74": [9.43, 8.01, 8.16], "O75": [6.58, 8.27, 10.51], "O76": [-0.81, 0.88, 2.57], "O77": [0.7, 6.99, 1.65], "O78": [1.66, 5.92, 8.36], "O79": [6.46, 0.56, 5.78], "O80": [6.72, 4.38, 10.44], "O81": [8.93, 10.21, 10.26], "O82": [5.55, 2.26, 8.82], "O83": [5.95, 6.1, 12.02], "O84": [4.77, 9.42, 5.85], "O85": [6.32, 7.53, 2.49], "O86": [0.52, 3.81, 9.87], "O87": [3.72, 3.36, 1.14], "O88": [3.06, 5.69, 2.24], "O89": [11.55, 9.89, 8.91], "O90": [4.96, 7.95, 7.81], "O91": [5.75, 4.5, 2.75], "O92": [1.84, 1.26, 1.68], "O93": [11.93, 7.75, 7.34], "O94": [2.58, 9.11, 11.28], "O95": [8.25, 1.01, 3.88], "O96": [8.87, 5.9, 6.17], "O97": [5.19, 1.59, 0.39], "O98": [5.5, 3.93, 6.63], "O99": [2.48, 8.59, 8.67], "O100": [11.13, 5.18, 7.26], "O101": [6.44, 10.24, 12.13], "O102": [7.82, 9.0, 4.05], "O103": [1.27, 6.96, 4.52], "O104": [7.43, 2.61, 1.48], "Si105": [3.36, 6.82, 8.75]}}, "gap_in_hse06_ev": 4.23, "gap_in_r2scan_ev": 3.12, "levels": [{"charges": "0/−1", "above_valence_edge_in_hse06_ev": 1.33, "below_conduction_edge_in_hse06_ev": 2.9, "above_valence_edge_in_r2scan_ev": 0.62, "notes_on_hse06": ["Here the spin changes on the atoms beside the Si, and hardly on the Si itself."]}, {"charges": "−1/−2", "above_valence_edge_in_hse06_ev": 4.06, "below_conduction_edge_in_hse06_ev": 0.17, "above_valence_edge_in_r2scan_ev": 3.23, "notes_on_hse06": ["Here a carrier lies mainly on the film's atoms beyond the defect's first neighbours at charge −2, in a trap that the film has anyway or that the defect made."]}, {"charges": "−2/−3", "above_valence_edge_in_hse06_ev": 4.1, "below_conduction_edge_in_hse06_ev": 0.13, "above_valence_edge_in_r2scan_ev": 3.28, "notes_on_hse06": ["Here a carrier lies mainly on the film's atoms beyond the defect's first neighbours at charge −2 and −3, in a trap that the film has anyway or that the defect made."]}], "vertical_levels": [{"from_charge": "0", "to_charge": "−1", "above_valence_edge_in_hse06_ev": 3.05, "below_conduction_edge_in_hse06_ev": 1.18}, {"from_charge": "−1", "to_charge": "0", "above_valence_edge_in_hse06_ev": 0.01, "below_conduction_edge_in_hse06_ev": 4.22}], "states_in_hse06": [{"charge": "0", "unpaired_electrons": 1, "carriers": "on or beside the defect", "lowest_of_the_charges_tried_at_fermi_levels": "below 1.33 eV", "formation_energy_in_r2scan_ev": 2.52, "bonds_of_the_added_Si": "O at 1.76, O at 1.77, O at 1.79, O at 1.79, O at 1.80, O at 1.80 Å", "atoms_with_most_spin": [{"atom": "O43", "spin": 0.55, "from_the_added_atom_angstrom": 1.8, "bonds": "Si at 1.79, Nb at 2.02 Å"}, {"atom": "O63", "spin": 0.44, "from_the_added_atom_angstrom": 1.8, "bonds": "Si at 1.79, Nb at 2.11, Nb at 2.36 Å"}], "other_minima": [{"uncorrected_energy_over_this_in_hse06_ev": 0.91, "unpaired_electrons": 1}], "unpaired_electrons_tried_in_either_method": [1], "starts": {"HSE06": 3, "r²SCAN": 9}, "largest_force_ev_per_angstrom": 0.016, "relaxed_positions_of_atoms_that_moved_over_0.15_angstrom": {"Nb7": [1.6, 9.4, 9.53], "Nb10": [6.0, 6.34, 10.02], "Nb20": [0.58, 5.7, 10.02], "O33": [11.04, 6.03, 12.12], "O38": [10.53, 0.73, -1.59], "O39": [4.03, 7.6, 1.14], "O42": [12.06, 7.94, 10.88], "O43": [4.58, 5.62, 8.77], "O44": [2.63, 2.64, 10.35], "O45": [1.96, 0.49, 8.97], "O46": [2.15, 5.78, 11.18], "O53": [3.92, 11.17, 12.12], "O59": [9.89, 7.42, 2.93], "O63": [4.04, 7.12, 10.05], "O67": [10.84, 9.89, 12.09], "O68": [8.05, 10.67, 1.92], "O70": [10.59, 6.13, 9.52], "O75": [6.46, 8.18, 10.45], "O78": [1.96, 6.17, 8.44], "O80": [6.61, 4.38, 10.3], "O83": [5.87, 6.06, 11.87], "O86": [0.53, 3.9, 9.65], "O94": [2.76, 9.0, 11.08], "O99": [2.7, 8.56, 8.35], "O102": [7.87, 8.92, 3.92], "Si105": [3.54, 7.02, 8.33]}}, {"charge": "−1", "unpaired_electrons": 0, "lowest_of_the_charges_tried_at_fermi_levels": "above 1.33 eV and below 4.06 eV", "formation_energy_in_r2scan_ev": 3.14, "correction_included_in_hse06_ev": 0.21, "bonds_of_the_added_Si": "O at 1.76, O at 1.77, O at 1.81, O at 1.81, O at 1.82, O at 1.84 Å", "unpaired_electrons_tried_in_either_method": [0], "starts": {"HSE06": 1, "r²SCAN": 8}, "largest_force_ev_per_angstrom": 0.048, "relaxed_positions_of_atoms_that_moved_over_0.15_angstrom": {"Nb7": [1.59, 9.42, 9.56], "Nb10": [5.91, 6.31, 9.96], "Nb20": [0.59, 5.69, 10.03], "Nb21": [8.79, 1.79, 2.18], "Nb28": [5.57, 3.34, 0.89], "O33": [11.04, 6.02, 12.14], "O39": [4.02, 7.64, 1.18], "O42": [12.06, 7.92, 10.87], "O43": [4.71, 5.66, 8.67], "O44": [2.64, 2.64, 10.34], "O45": [1.96, 0.53, 8.91], "O46": [2.16, 5.77, 11.19], "O56": [3.35, 6.74, 6.66], "O59": [9.89, 7.42, 2.93], "O61": [8.65, 4.3, 8.51], "O63": [4.01, 7.27, 10.15], "O67": [10.86, 9.9, 12.08], "O68": [8.04, 10.65, 1.92], "O70": [10.6, 6.12, 9.52], "O75": [6.44, 8.2, 10.44], "O78": [1.99, 6.14, 8.49], "O80": [6.6, 4.39, 10.29], "O83": [5.77, 6.02, 11.86], "O86": [0.52, 3.89, 9.67], "O94": [2.67, 9.12, 11.14], "O97": [5.1, 1.66, 0.27], "O99": [2.67, 8.55, 8.42], "O102": [7.86, 8.91, 3.92], "Si105": [3.59, 6.99, 8.45]}}, {"charge": "−2", "unpaired_electrons": 1, "carriers": "some trapped elsewhere in the film", "lowest_of_the_charges_tried_at_fermi_levels": "above 4.06 eV and below 4.10 eV", "formation_energy_in_r2scan_ev": 6.37, "correction_included_in_hse06_ev": 0.48, "bonds_of_the_added_Si": "O at 1.77, O at 1.78, O at 1.80, O at 1.81, O at 1.82, O at 1.84 Å", "atoms_with_most_spin": [{"atom": "Nb3", "spin": 0.45, "from_the_added_atom_angstrom": 5.2, "bonds": "O at 1.95, O at 1.96, O at 1.98, O at 2.00, O at 2.03, O at 2.05 Å"}, {"atom": "Nb20", "spin": 0.12, "from_the_added_atom_angstrom": 3.6, "bonds": "O at 1.82, O at 1.90, O at 1.94, O at 1.98, O at 2.15, O at 2.21 Å"}, {"atom": "Nb7", "spin": 0.11, "from_the_added_atom_angstrom": 3.3, "bonds": "O at 1.81, O at 1.85, O at 1.96, O at 1.98, O at 2.05 Å"}], "unpaired_electrons_tried_in_either_method": [1], "starts": {"HSE06": 2, "r²SCAN": 9}, "largest_force_ev_per_angstrom": 0.023, "relaxed_positions_of_atoms_that_moved_over_0.15_angstrom": {"Nb7": [1.59, 9.41, 9.58], "Nb10": [5.91, 6.31, 9.96], "Nb20": [0.57, 5.7, 10.05], "O39": [4.03, 7.62, 1.19], "O42": [12.06, 7.89, 10.89], "O43": [4.71, 5.66, 8.67], "O44": [2.7, 2.65, 10.37], "O45": [1.92, 0.49, 8.92], "O46": [2.18, 5.77, 11.21], "O56": [3.35, 6.75, 6.67], "O59": [9.88, 7.44, 2.93], "O63": [4.02, 7.27, 10.16], "O67": [10.88, 9.89, 12.06], "O68": [8.04, 10.64, 1.93], "O70": [10.56, 6.08, 9.51], "O75": [6.44, 8.2, 10.44], "O78": [1.98, 6.14, 8.49], "O80": [6.59, 4.38, 10.3], "O83": [5.78, 6.02, 11.87], "O86": [0.53, 3.91, 9.71], "O99": [2.68, 8.56, 8.42], "Si105": [3.58, 7.0, 8.46]}}, {"charge": "−3", "unpaired_electrons": 0, "carriers": "some trapped elsewhere in the film", "lowest_of_the_charges_tried_at_fermi_levels": "above 4.10 eV", "formation_energy_in_r2scan_ev": 9.65, "correction_included_in_hse06_ev": 0.79, "bonds_of_the_added_Si": "O at 1.76, O at 1.76, O at 1.80, O at 1.81, O at 1.82, O at 1.84 Å", "trapped_pairs": [{"what": "a pair of electrons", "mainly_on": [{"atom": "Nb13", "share": 0.29, "from_the_added_atom_angstrom": 6.1, "bonds": "O at 1.89, O at 1.96, O at 2.03, O at 2.05, O at 2.10, O at 2.29 Å"}, {"atom": "Nb11", "share": 0.28, "from_the_added_atom_angstrom": 7.2, "bonds": "O at 1.91, O at 1.95, O at 1.99, O at 2.13, O at 2.16, O at 2.17 Å"}]}], "other_minima": [{"uncorrected_energy_over_this_in_hse06_ev": 0.03, "unpaired_electrons": 2}], "unpaired_electrons_tried_in_either_method": [0, 2], "starts": {"HSE06": 3, "r²SCAN": 17}, "largest_force_ev_per_angstrom": 0.025, "relaxed_positions_of_atoms_that_moved_over_0.15_angstrom": {"Nb3": [1.23, 2.31, 8.77], "Nb4": [9.26, 10.74, 0.28], "Nb7": [1.58, 9.43, 9.54], "Nb10": [5.9, 6.31, 9.96], "Nb11": [9.15, 4.56, 4.57], "Nb13": [8.49, 7.19, 4.78], "Nb14": [11.62, 7.67, 4.0], "Nb20": [0.6, 5.69, 10.03], "Nb21": [8.8, 1.94, 2.23], "Nb28": [5.53, 3.35, 0.9], "O34": [7.82, 5.74, 3.77], "O37": [9.83, 12.25, 1.4], "O38": [10.55, 0.69, -1.49], "O39": [3.98, 7.67, 1.17], "O42": [12.03, 7.93, 10.88], "O43": [4.7, 5.66, 8.67], "O44": [2.59, 2.62, 10.34], "O45": [1.97, 0.52, 8.8], "O46": [2.16, 5.78, 11.19], "O55": [0.74, 9.35, 3.2], "O59": [9.88, 7.24, 2.96], "O61": [8.7, 4.27, 8.63], "O63": [4.0, 7.29, 10.14], "O67": [10.79, 9.87, 12.2], "O68": [8.0, 10.67, 1.9], "O70": [10.58, 6.13, 9.55], "O72": [7.89, 2.08, 7.49], "O75": [6.45, 8.19, 10.43], "O78": [1.98, 6.14, 8.51], "O80": [6.58, 4.38, 10.28], "O83": [5.72, 6.01, 11.83], "O85": [6.24, 7.49, 2.29], "O86": [0.51, 3.9, 9.64], "O87": [3.6, 3.29, 1.2], "O88": [2.99, 5.83, 2.2], "O91": [5.57, 4.5, 2.65], "O94": [2.64, 9.14, 11.11], "O96": [8.83, 5.78, 6.29], "O97": [5.07, 1.68, 0.24], "O99": [2.65, 8.55, 8.4], "O102": [7.88, 8.79, 3.8], "O104": [7.29, 2.77, 1.41], "Si105": [3.58, 7.0, 8.45]}}], "notes_on_the_results": {"warnings": ["A later check found that this learned potential's quench tends to leave Nb₂O₅ too open. We haven't tested how that affects the defects."]}}